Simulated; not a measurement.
{"material": "amorphous SiO₂/largely crystalline HfO₂ with an oxide layer of Mo, at 10.9×10¹⁴ cations/cm²", "family": "thinner and thicker dipole layers between amorphous silica and largely crystalline hafnia", "design": {"dopant": "Mo", "codopant": null, "share": 50, "cations": 12}, "added_cations_1e14_per_cm2": {"Mo": 10.88}, "method": "Learned potentials made this structure. NEP89 quenched the two films, and PET-MAD relaxed them, and then, with every mass set to 25 u, melted the middle of the stack at 5000 K, held it at 3200 K for 4.5 ps, cooled it to 1400 K in 9 ps and then to 100 K, and relaxed it. r²SCAN at 500 eV (PAW, Γ point, dipole correction) then relaxed it for up to 12 steps, towards 0.12 eV/Å. Atoms tagged 0 stayed where the potentials put them, and those tagged 2 moved as one body. The undoped stacks' and crystalline oxides' values were calculated beforehand in the DFT code, with the same PAW files. A threshold shift is the vacuum step of a blank, which is the same stack with a layer of HfO₂, less this stack's. The blank's layer has as many cations as this one. What HSE06 adds to the blank is taken from a blank with eight. No cell was tested for whether bonds still join the silica to the hafnia.", "check_against_measurements": "At this dose the method failed its check. With La, Al and Y, mean shifts from the blank were 0.37 V off, where predicting no shift gives 0.29, though the three came out in the measured order. From the stack with no layer, which wasn't the check's zero, they were 0.20 V off. The measured values were interpolated or scaled from other doses, and the other elements and quantities are unchecked at this one. No measured shift was compared for Mo.", "limits": "There is no silicon channel, gate metal or fixed charge, and the layer was put at the interface by hand. The potentials have no explicit long-range electrostatics. PET-MAD's energies favour large dipoles more than r²SCAN's do, so it probably exaggerates differences between layers. The slab's free faces can set its gap. The melt's height is fixed by an assumed volume for each oxide, which the added thickness mostly repeats.", "note": "This is one small glass. Its step scatters from glass to glass by 0.6 to 1.2 V, depending on the layer, so only the mean of many is a prediction. A state's shares are as the DFT code divides it among the atoms, and another division would give other shares.", "zero_of_the_shifts": "The blank only adds HfO₂ to HfO₂, which should shift nothing, yet its vacuum step lies 0.41 ± 0.05 V from that of the stack with no layer, for an unknown cause. So the zero of these shifts is unsure by about that much, and those from the blank were mostly more negative than the measured ones.", "threshold_shift_of_all_cells_V": {"mean": -0.455, "standard_error": 0.092, "cells": 126, "mean_from_the_stack_with_no_layer": -0.041}, "r2SCAN": {"vacuum_step_hafnia_less_silica_eV": -2.38, "slab_gap_eV": 2.076, "highest_filled_state_shares": {"Si": 0.04, "O": 0.96, "Hf": 0.0, "Mo": 0.0}, "lowest_empty_state_shares": {"Si": 0.0, "O": 0.38, "Hf": 0.04, "Mo": 0.58}, "threshold_shift_V": 0.409, "largest_force_left_eV_per_angstrom": 0.299, "dopants": {"Mo": {"effective_coordination_number": 4.16, "oxygen_bond_angstrom": 1.808, "share_of_its_oxygens_on_Si": 0.02, "share_of_its_oxygens_on_Hf": 0.7}}, "Si_O_Si_bridges": 47, "oxygens_on_one_Si": 2, "O_O_bonds": 0}, "structure_from_the_learned_potentials": {"cell_angstrom": [10.5, 10.5, 33.0], "elements": "Si O Si O O Si Si O Si O O O O Si O Si O O O O Si O Si O O Si Si Si O O O O Si O O Si O O O Si O O O Si O Si O O O O O O O Si Si O O O O O O O Si Si Si O Si O O Si O O O Hf O O O Hf Hf O Hf O O O O O O O O O O Hf O O O Hf O O O Hf O O O O O Hf O O O Hf O Hf O Hf Hf O Hf O O O O O Hf Hf O Hf Hf O O O Hf O Hf Hf O O Hf O O O Hf O Hf Hf O O O Mo Mo O O O O O Mo O O O O O O O O Mo O O Mo Mo O Mo O O O O O O Mo O O O O Mo Mo Mo O O Mo O O O O O", "tags": "000011000110111111111010000111101010110101001101010011001110000000001100122111212212122122211111112122112221221221221211122211112212211221222111111111111111111111111111111111111111111111111111", "positions_angstrom": [[4.75, 7.036, 8.724], [2.42, 5.132, 5.978], [0.911, 1.338, 6.243], [9.968, 1.146, 5.474], [8.285, 0.639, 12.05], [7.238, 5.537, 9.419], [4.015, 5.354, 6.355], [6.361, 6.863, 8.934], [9.177, 10.267, 5.907], [10.231, 7.82, 9.953], [5.602, 0.681, 11.914], [8.077, 5.046, 8.076], [1.819, 3.486, 12.853], [4.214, 0.624, 11.075], [6.082, 4.643, 10.197], [0.214, 7.909, 11.534], [2.726, 4.283, 10.477], [10.114, 6.556, 12.191], [4.533, 0.758, 9.482], [1.674, 6.324, 8.997], [1.604, 4.77, 9.441], [4.184, 5.686, 7.964], [2.954, 8.417, 10.701], [8.884, 2.545, 8.188], [4.571, 6.675, 5.567], [6.017, 2.934, 6.33], [1.333, 4.062, 6.571], [6.985, 1.38, 11.462], [1.837, 7.734, 11.667], [6.574, 5.346, 12.831], [2.077, 8.888, 9.41], [9.097, 10.41, 7.547], [0.327, 2.807, 12.994], [2.568, 8.235, 5.586], [3.221, 1.822, 11.457], [8.727, 3.839, 7.215], [10.273, 9.403, 11.967], [7.038, 1.278, 9.829], [7.56, 3.459, 6.126], [9.71, 5.172, 11.401], [10.188, 4.301, 6.578], [6.94, 2.916, 11.954], [1.618, 2.688, 5.737], [0.97, 7.788, 8.939], [0.173, 4.63, 10.194], [9.79, 0.38, 11.49], [4.386, 8.223, 7.663], [0.286, 1.545, 11.963], [6.209, 0.022, 7.582], [9.771, 0.541, 9.892], [0.701, 8.116, 7.404], [10.209, 9.089, 5.386], [9.748, 3.972, 12.514], [3.041, 3.391, 11.792], [6.171, 10.5, 5.952], [0.667, 1.459, 7.842], [8.334, 5.592, 10.629], [4.482, 3.957, 12.283], [4.1, 7.388, 10.168], [5.818, 1.536, 5.491], [7.659, 10.104, 5.376], [1.819, 3.884, 8.093], [4.148, 8.184, 6.041], [5.887, 1.155, 8.692], [1.2, 8.951, 6.1], [4.926, 4.071, 5.938], [9.696, 1.158, 8.432], [5.078, 9.391, 5.451], [2.375, 7.491, 14.511], [6.0, 4.222, 11.78], [1.77, 10.483, 6.112], [5.759, 2.565, 7.901], [6.533, 0.904, 24.045], [4.236, 2.595, 27.199], [0.236, 9.599, 25.611], [9.396, 4.382, 23.828], [5.678, 3.423, 18.044], [5.44, 9.674, 23.477], [6.902, 7.845, 26.096], [1.001, 9.115, 16.579], [4.238, 6.094, 27.198], [3.093, 0.846, 27.621], [1.918, 4.142, 17.361], [5.535, 7.843, 27.569], [1.439, 4.398, 23.669], [0.238, 6.097, 25.611], [5.486, 9.598, 25.612], [5.433, 0.729, 19.32], [0.283, 4.345, 27.566], [8.012, 2.595, 25.808], [8.014, 6.095, 25.806], [2.84, 4.125, 22.053], [6.568, 7.928, 23.923], [1.922, 9.626, 22.389], [6.702, 2.342, 21.953], [5.14, 6.212, 23.476], [3.975, 2.413, 22.006], [1.336, 0.885, 23.947], [8.342, 4.345, 27.619], [4.866, 7.278, 17.279], [5.483, 2.596, 25.612], [3.094, 7.846, 27.62], [4.052, 8.046, 23.361], [2.741, 0.732, 20.521], [0.233, 2.594, 25.608], [9.487, 2.594, 27.195], [3.091, 4.346, 27.624], [9.07, 6.085, 21.98], [5.533, 4.344, 27.568], [9.49, 9.594, 27.199], [1.058, 6.751, 21.812], [9.487, 6.094, 27.196], [0.286, 0.846, 27.568], [0.231, 0.362, 15.403], [1.651, 4.345, 26.095], [2.764, 9.596, 25.809], [0.07, 9.485, 23.464], [5.486, 6.095, 25.611], [1.42, 7.773, 23.948], [6.238, 6.352, 18.635], [9.36, 0.774, 23.369], [8.344, 0.847, 27.623], [4.238, 9.595, 27.198], [6.901, 0.845, 26.097], [6.706, 4.202, 23.919], [8.027, 7.866, 22.27], [10.456, 6.131, 23.526], [9.145, 2.77, 21.973], [2.761, 2.596, 25.81], [2.765, 6.094, 25.809], [5.365, 2.588, 23.534], [5.534, 0.847, 27.57], [1.65, 0.844, 26.094], [1.31, 8.438, 18.455], [1.665, 4.626, 20.488], [8.013, 9.596, 25.815], [1.652, 7.845, 26.094], [3.96, 0.756, 23.762], [8.344, 7.842, 27.622], [0.285, 7.846, 27.567], [6.9, 4.345, 26.094], [9.328, 7.804, 23.942], [7.929, 4.437, 22.283], [0.014, 2.655, 23.471], [4.222, 4.35, 23.61], [4.136, 5.388, 17.834], [8.458, 0.763, 20.404], [2.685, 8.763, 15.553], [8.012, 1.017, 21.977], [1.549, 2.372, 22.079], [3.51, 6.142, 22.077], [7.562, 8.162, 20.258], [9.603, 9.077, 21.834], [4.024, 3.307, 15.665], [0.916, 4.668, 18.812], [6.764, 10.447, 14.992], [2.628, 8.229, 20.351], [0.946, 2.481, 19.504], [7.222, 8.266, 17.017], [4.968, 7.688, 13.117], [7.461, 7.774, 14.368], [4.554, 4.483, 20.443], [7.317, 4.265, 20.226], [2.504, 7.723, 22.057], [5.005, 8.57, 18.958], [0.98, 1.336, 17.036], [8.148, 7.675, 18.657], [2.717, 0.891, 22.358], [9.686, 8.497, 18.41], [3.779, 3.629, 17.292], [5.426, 6.254, 15.544], [2.867, 7.654, 17.297], [2.961, 10.079, 18.376], [3.319, 2.169, 18.23], [6.532, 6.126, 22.106], [0.866, 6.454, 18.654], [7.992, 9.512, 15.639], [0.646, 10.245, 19.327], [9.437, 9.513, 14.514], [9.876, 4.084, 18.519], [0.044, 2.101, 14.42], [4.33, 10.036, 19.704], [5.877, 4.676, 19.319], [6.094, 6.761, 13.954], [7.078, 9.843, 22.22], [8.717, 6.114, 18.806], [1.574, 1.116, 18.689], [4.469, 9.993, 21.624], [3.554, 9.71, 11.417], [4.481, 8.802, 15.838], [8.918, 0.158, 16.642], [2.076, 10.275, 14.692]]}, "structure_after_r2SCAN": {"cell_angstrom": [10.5, 10.5, 33.0], "elements": "Si O Si O O Si Si O Si O O O O Si O Si O O O O Si O Si O O Si Si Si O O O O Si O O Si O O O Si O O O Si O Si O O O O O O O Si Si O O O O O O O Si Si Si O Si O O Si O O O Hf O O O Hf Hf O Hf O O O O O O O O O O Hf O O O Hf O O O Hf O O O O O Hf O O O Hf O Hf O Hf Hf O Hf O O O O O Hf Hf O Hf Hf O O O Hf O Hf Hf O O Hf O O O Hf O Hf Hf O O O Mo Mo O O O O O Mo O O O O O O O O Mo O O Mo Mo O Mo O O O O O O Mo O O O O Mo Mo Mo O O Mo O O O O O", "tags": "000011000110111111111010000111101010110101001101010011001110000000001100122111212212122122211111112122112221221221221211122211112212211221222111111111111111111111111111111111111111111111111111", "positions_angstrom": [[4.75, 7.036, 8.724], [2.42, 5.132, 5.978], [0.911, 1.338, 6.243], [9.968, 1.146, 5.474], [8.248, 0.67, 12.05], [7.24, 5.551, 9.414], [4.015, 5.354, 6.355], [6.361, 6.863, 8.934], [9.177, 10.267, 5.907], [10.233, 7.823, 9.95], [5.564, 0.748, 11.917], [8.077, 5.046, 8.076], [1.798, 3.554, 12.795], [4.19, 0.662, 11.06], [6.099, 4.686, 10.252], [0.214, 7.94, 11.526], [2.758, 4.338, 10.455], [10.123, 6.587, 12.19], [4.529, 0.752, 9.472], [1.7, 6.344, 8.981], [1.623, 4.794, 9.42], [4.184, 5.686, 7.964], [2.952, 8.451, 10.689], [8.884, 2.545, 8.188], [4.571, 6.675, 5.567], [6.017, 2.934, 6.33], [1.333, 4.062, 6.571], [6.955, 1.434, 11.472], [1.835, 7.772, 11.662], [6.534, 5.437, 12.907], [2.064, 8.906, 9.405], [9.097, 10.41, 7.547], [0.3, 2.92, 12.972], [2.568, 8.235, 5.586], [3.2, 1.873, 11.416], [8.727, 3.839, 7.215], [10.231, 9.417, 11.958], [7.02, 1.323, 9.843], [7.56, 3.459, 6.126], [9.714, 5.233, 11.354], [10.188, 4.301, 6.578], [6.93, 2.967, 12.001], [1.618, 2.688, 5.737], [0.97, 7.788, 8.939], [0.188, 4.675, 10.171], [9.762, 0.411, 11.518], [4.386, 8.223, 7.663], [0.245, 1.536, 12.112], [6.209, 0.022, 7.582], [9.79, 0.618, 9.926], [0.701, 8.116, 7.404], [10.209, 9.089, 5.386], [9.705, 4.02, 12.439], [3.046, 3.44, 11.765], [6.171, 10.5, 5.952], [0.667, 1.459, 7.842], [8.343, 5.671, 10.605], [4.476, 3.994, 12.303], [4.101, 7.419, 10.166], [5.818, 1.536, 5.491], [7.659, 10.104, 5.376], [1.819, 3.884, 8.093], [4.148, 8.184, 6.041], [5.887, 1.155, 8.692], [1.2, 8.951, 6.1], [4.926, 4.071, 5.938], [9.696, 1.158, 8.432], [5.078, 9.391, 5.451], [2.259, 7.964, 14.522], [6.002, 4.285, 11.838], [1.77, 10.483, 6.112], [5.759, 2.565, 7.901], [6.7, 1.309, 24.001], [4.379, 3.047, 27.158], [0.379, 10.05, 25.569], [9.536, 4.836, 23.771], [5.435, 3.949, 17.976], [5.568, 10.128, 23.417], [7.045, 8.297, 26.055], [0.958, 9.571, 16.598], [4.382, 6.546, 27.157], [3.236, 1.298, 27.58], [1.581, 4.751, 17.633], [5.678, 8.295, 27.527], [1.588, 4.88, 23.716], [0.381, 6.549, 25.569], [5.629, 10.049, 25.571], [5.385, 1.287, 19.255], [0.426, 4.797, 27.524], [8.155, 3.047, 25.766], [8.157, 6.547, 25.764], [3.037, 4.565, 22.102], [6.706, 8.388, 23.864], [2.005, 10.096, 22.353], [6.862, 2.659, 21.893], [5.258, 6.703, 23.45], [4.14, 2.838, 22.015], [1.482, 1.334, 23.9], [8.485, 4.797, 27.577], [4.844, 7.795, 17.252], [5.626, 3.048, 25.571], [3.237, 8.298, 27.579], [4.188, 8.544, 23.316], [2.771, 1.263, 20.506], [0.376, 3.046, 25.566], [9.631, 3.046, 27.154], [3.235, 4.798, 27.582], [9.201, 6.509, 21.94], [5.677, 4.796, 27.527], [9.633, 10.046, 27.158], [1.109, 7.386, 21.779], [9.63, 6.546, 27.154], [0.429, 1.298, 27.526], [0.124, 0.745, 15.46], [1.794, 4.797, 26.053], [2.907, 10.048, 25.767], [0.18, 9.936, 23.431], [5.629, 6.546, 25.57], [1.571, 8.239, 23.939], [6.199, 6.771, 18.562], [9.496, 1.239, 23.356], [8.487, 1.299, 27.582], [4.381, 10.047, 27.156], [7.044, 1.297, 26.056], [6.905, 4.582, 23.844], [8.147, 8.289, 22.152], [10.597, 6.567, 23.488], [9.279, 3.197, 21.933], [2.904, 3.048, 25.768], [2.908, 6.546, 25.767], [5.568, 3.011, 23.491], [5.677, 1.299, 27.528], [1.794, 1.296, 26.052], [1.315, 8.967, 18.484], [1.603, 5.169, 20.784], [8.156, 10.048, 25.773], [1.796, 8.297, 26.053], [4.088, 1.186, 23.773], [8.487, 8.294, 27.581], [0.428, 8.298, 27.525], [7.043, 4.797, 26.053], [9.47, 8.246, 23.834], [8.07, 4.861, 22.172], [0.129, 3.122, 23.434], [4.412, 4.798, 23.605], [3.96, 5.964, 17.862], [8.641, 1.254, 20.31], [2.624, 9.232, 15.549], [8.187, 1.358, 21.9], [1.725, 2.867, 22.114], [3.572, 6.612, 22.123], [7.844, 8.128, 20.119], [9.606, 9.683, 21.808], [3.527, 4.035, 15.694], [0.732, 5.276, 19.23], [6.752, 10.753, 14.658], [2.786, 8.729, 20.333], [0.838, 3.038, 19.54], [7.091, 8.757, 16.947], [5.041, 7.841, 13.096], [7.508, 8.005, 14.352], [4.406, 4.96, 20.406], [7.151, 4.663, 20.192], [2.624, 8.223, 22.033], [5.039, 9.124, 18.906], [0.808, 1.761, 17.132], [8.181, 7.988, 18.35], [2.849, 1.346, 22.373], [9.66, 8.918, 18.264], [3.406, 4.28, 17.341], [5.436, 6.625, 15.594], [2.839, 8.177, 17.324], [2.924, 10.617, 18.359], [3.137, 2.723, 18.23], [6.626, 6.547, 22.089], [0.822, 7.056, 19.001], [7.92, 9.848, 15.431], [0.649, 10.718, 19.405], [9.459, 9.863, 14.453], [9.616, 4.901, 19.468], [-0.017, 2.444, 14.479], [4.314, 10.574, 19.661], [5.748, 5.125, 19.261], [6.143, 6.939, 13.975], [7.108, 10.247, 22.042], [8.7, 6.486, 17.777], [1.496, 1.657, 18.752], [4.496, 10.547, 21.605], [3.53, 9.749, 11.418], [4.437, 9.222, 15.778], [8.749, 0.524, 16.509], [2.017, 10.746, 14.73]]}, "run_times": ["melt and quench of 2 cells with the learned potential PET-MAD, 64 runs (192 atoms): 2,609 to 7,186 s each on 4 vCPUs (AMD EPYC, Intel Xeon).", "r²SCAN relaxation, 127 runs (192 atoms): 134 to 1,825 s each on 16 vCPUs (AMD EPYC, Intel Xeon).", "HSE06 single point, 4 runs (192 atoms): 673 to 874 s each on 16 vCPUs (AMD EPYC)."]}